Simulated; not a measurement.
{"formula": "YAu2Zn", "space_group": "R-3m", "property": "optical response and colour of a metal", "method": {"name": "r²SCAN", "program": "dft", "known_error": "In our tests on 21 metals, its reflectance near 633 nm missed the measured one by 4 percentage points in the median, but by 19 to 28 in copper, TiN and AuAl₂, and in an earlier test by 38 in VN."}, "notes": ["The spectrum is that of independent particles, without local fields or spin–orbit coupling. The free electrons' damping isn't calculated, but taken as 0.1 eV. The transitions between bands are smeared by 0.1 eV, and their lifetimes, which would smooth peaks and dips, are left out.", "A reflectance is a flat surface's at normal incidence, and the colour is that of its mirror reflection in daylight. They and ε are means over polarisations. The film is free-standing and has that mean ε, and the sunlight is AM1.5G. The sphere is far smaller than the wavelength, and a value for a range is a mean over photon energy.", "r²SCAN puts the filled d bands of Au too high, so any transitions from them begin too low, in a true metal by some tenths of an eV.", "The lowest plasmon is taken as the first energy at which ε₁ rises through zero with an ε₂ under 2, or under 5 if that zero is sharp. The strongest peak of energy loss can lie far higher. Over 8 eV ε₁ often grazes zero, so the plasmon can be many eV wide, and another zero could have counted. Its energy hasn't been tested against measurement."], "structure": {"cell": {"a": 4.541, "c": 13.368}, "sites": [["Y", "3a", 0, 0, 0], ["Au", "6c", 0, 0, 0.2242], ["Zn", "3b", 0, 0, 0.5]], "relaxed_in": "r²SCAN", "starting_structure": "a calculated one from the Alexandria database"}, "values": {"unscreened_plasma_energy_of_free_electrons_eV": 6.73, "least_unscreened_plasma_energy_over_polarisations_eV": 5.5, "polarisation_of_plasmon_and_onset": "across c", "lowest_plasmon_eV": 12.13, "interband_onset_eV": null, "reflectance_percent": {"450 nm": 42, "550 nm": 68, "633 nm": 75, "650 nm": 75}, "permittivity_at_633_nm": {"ε1": -12, "ε2": 11}, "interband_ε2": {"0.5 eV": 52, "0.75 eV": 26, "1 eV": 16, "1.25 eV": 14, "1.5 eV": 13, "2 eV": 9.8, "3 eV": 7.1, "5 eV": 7.5}, "plasmonic_quality_−ε1/ε2_at_633_nm": 1.1, "colour_CIELAB": {"L*": 86, "a*": -2, "b*": 21, "C*": 21}, "sunlight_absorbed_by_an_opaque_piece_percent": 29, "daylight_through_a_10_nm_film_percent": 42, "width_of_hyperbolic_range_eV": 0.0, "absorption_of_a_small_sphere_in_water_um2_per_um3": {"400 to 700 nm": 31, "700 to 1350 nm": 3.9}, "mean_interband_ε2_from_800_to_2500_nm": 21}, "ground_state": {"method": "r²SCAN", "program": "dft", "energy_above_hull_meV_per_atom": 48, "magnetic_order": "none"}, "notes_on_the_results": {"notes": ["The free electrons' plasma energy is 6.73 eV (7.3 across c and 5.5 along c). The plasmon is given for light polarised across c, where the crystal conducts best. That polarisation's ε₁ first rises through zero at 3.04 eV, but with an ε₂ of 5.6 that is too damped to count as a plasmon. The lowest zero that is sharp, or has little loss, is the plasmon at 12.13 eV.", "For light polarised across c, the ε₂ of the transitions between bands is already over 1 at 0.3 eV, the lowest energy that is looked at, so no onset is given. A clear window, in which it stays under 1 just above the plasmon, is looked for only where the plasmon lies under 5 eV.", "At 633 nm, by axis, ε is −13 + 6.6i across c and −11 + 21i along c. Depending on the polarisation, it reflects 80% across c and 66% along c, a contrast of 14 points.", "Between 0.5 and 5 eV, a small sphere of it in water absorbs with its most prominent peak at 2.62 eV, where its cross-section for each volume is 57 μm² per μm³ and ε is −3.3 + 3.8i for the polarisation that absorbs most. The sphere's plasmon needs ε₁ near −3.5 and a small ε₂.", "From 3.04 eV to 4.47 eV, ε₁ is negative for one polarisation and positive for another, and that is the widest of several such stretches. But to count as hyperbolic it has to be larger in size than ε₂ in both, and no such range is 0.05 eV wide. Within that stretch it comes nearest at 3.80 eV, where ε is 2.0 + 6.9i across c and −2.4 + 5.8i along c."]}, "run_times": {"this_property": ["r²SCAN single point with independent-particle optics (4 atoms, 800 k-points, 61 bands, k·p interpolation between the k-points): 24 s on 4 vCPUs (AMD EPYC)."]}}